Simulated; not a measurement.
{"formula": "MgPd2Cu2", "space_group": "C2/m", "property": "orbital make-up of the electronic states", "method": {"name": "r²SCAN, with Löwdin's projections of the states", "program": "our DFT code", "known_error": "In our tests on 61 crystals, our DFT code and VASP agreed within 0.05 eV on a centre and 1 point on a share nine times in ten, but another choice of orbitals often changes a share by 10 to 60% of itself, and typically moves a centre by 0.1 eV, or by 0.3 for an early metal's d and 0.7 for a metal's p."}, "notes": ["Our DFT code projects the states on free atoms' orbitals, made orthogonal by Löwdin's method, and our own script averages over energy, so counts and shares are approximate.", "A shell's centre is the mean energy of the middle 80% of its filled states, over all its element's atoms, and its marks are the means around their 10% and 90% points. Its count includes its share of the bonds, so a formally empty shell has one too.", "Energies are from the Fermi level, and states are counted down to −12 eV. A shell may have gaps between its marks, so its centre is a mean and needn't be a level. Weight in a distant band can pull a mark far out, and the centre too.", "Densities of states are of both spins, and are converged to about 5%, except beside narrow peaks and in dips. Those at the Fermi level are averaged over about 0.1 eV, so beside a steep edge they take in its tail."], "caution": "Some of these results are doubtful; see the notes after them.", "values": {"filled_shells": {"Pd 4d": {"electrons_per_atom": 9.6, "centre_eV": -2.98, "lower_mark_eV": -4.7, "upper_mark_eV": -1.2}, "Cu 3d": {"electrons_per_atom": 9.8, "centre_eV": -2.61, "lower_mark_eV": -4.1, "upper_mark_eV": -1.5}}, "states_at_the_fermi_level_per_eV_per_atom": 0.34, "mean_states_per_eV_per_atom_in_ranges_from_the_fermi_level": {"−1.5 to 0 eV": 0.82, "−0.3 to 0 eV": 0.35, "0 to 0.3 eV": 0.33, "0 to 1.5 eV": 0.3}, "shares_at_the_fermi_level_percent": {"Pd 4d": 29, "Cu 3d": 12, "the rest": 59}, "states_at_the_fermi_level_per_eV_per_atom_of_its_element": {"Pd 4d": 0.25, "Cu 3d": 0.11}}, "structure": {"cell": {"a": 8.312, "b": 3.902, "c": 5.936, "beta": 133.68}, "sites": [["Mg", "2a", 0, 0, 0], ["Pd", "4i", 0.4149, 0, 0.2073], ["Cu", "4i", 0.1901, 0, 0.5974]], "relaxed_in": "r²SCAN", "starting_structure": "a calculated one from the Alexandria database"}, "ground_state": {"method": "r²SCAN", "program": "our DFT code", "energy_above_hull_meV_per_atom": 84, "magnetic_order": "none"}, "notes_on_the_results": {"notes": ["Within 1.5 eV of the Fermi level the density of states, per eV and atom and averaged over about 0.1 eV, is highest (2.40) at the lower end of that range. Within 1.5 eV of the Fermi level it is lowest (0.29) at +1.20 eV.", "The rest of the states lies in shells that aren't named, such as most elements' outer s, or in no orbital, as between the atoms. At the Fermi level it is so large that the named shells are a poor description. Most metals' empty p shells aren't projected on, so their neighbours' counts and shares take in part of that weight."]}, "run_times": {"this_property": ["Our DFT code, r²SCAN single point with density of states (5 atoms, 11×11×11 k-mesh, 20×20×20 k-mesh for the density of states): 35 s on 16 vCPUs (AMD EPYC)."]}}